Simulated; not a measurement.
{"material": "amorphous In₇₁Ge₂₉ oxide", "nominal_atomic_percent": {"Ge": 10.96, "In": 26.84, "O": 62.19}, "how_its_cells_were_made": "The learned potential PET-MAD-S 1.6 cooled 6 melts of about 100 atoms (starting temperature 3400 to 3800 K) at 76 to 83 K/ps, with its pressure corrected to DFT's, to 45% of their starting temperature, and then to 300 K in a few ps. VASP, in r²SCAN+rVV10 without spin, then relaxed each glass's atoms and volume at 0 K. Springs kept the hot anions from pairing. So fast a quench leaves more disorder than a real glass has, and the composition may really crystallise or unmix.", "cells": 6, "density": {"method": "The volume that VASP's r²SCAN+rVV10 gave after the learned potential's quench.", "known_error": "It was 4% from the measured density (root mean square) in 45 oxide glasses and dense films.", "g_per_cm3": 6.21}, "thermal_conductivity": {"method": "Calculated by the harmonic theory of Allen and Feldman, in r²SCAN+rVV10 without spin, by our plane-wave PAW DFT code. That relaxed each cell's atoms again at its volume, to 0.003 eV/Å, and found its force constants by perturbation theory, at 500 eV and Γ. They were interpolated to 4×4×4 wavevectors, with the long-ranged forces of the Born charges. A mode's diffusivity sums its couplings to the others by the heat flux, and we gave that sum's delta function a Gaussian's standard deviation of 0.99 to 1.1 meV, which is four spacings of the lower half of the modes. The modes have Bose–Einstein statistics, and the structure is frozen at every temperature. Anharmonicity, the long free paths of sound waves, any electrons' heat and a film's interfaces are left out.", "known_error": "It usually reads low, and it failed its check on films. For about 55 bulk oxide glasses at room temperature, it gave a median 0.8 of the measured value, and 0.65 to 1.1 for eight in ten. About a quarter of those were measured as diffusivities, which we multiplied by our own heat capacities. For 19 oxide and nitride films the median was 0.8 too, but that range was 0.5 to 1.6, and it predicted the changes between one laboratory's films no better than assuming none. In–Zn and In–Ga–Zn oxides read 0.45 to 0.75, and no oxide of Hf or Zr could be checked. Other temperatures are nearly unchecked, and the cold values can be much lower still, as Si₃N₄'s was at 100 K.", "numerical_tests": "In tests on three to fourteen oxide cells each, other k-points, a higher cutoff or HSE06 moved the value at 300 K by under 2%. Twice the atoms moved Al₂O₃'s by 2%, and SiO₂'s by −1 ± 8%. VASP's force constants, with our own sum, agreed within 3% in two cells.", "cautions": ["Some of these results are doubtful; see the notes after them."], "at_300_k_w_per_m_k": 0.715, "its_standard_error_over_the_cells": 0.01, "by_cell_at_300_k_w_per_m_k": {"1": 0.68, "2": 0.669, "3": 0.722, "4": 0.718, "5": 0.743, "6": 0.758}, "thermal_diffusivity_at_300_k_mm2_per_s": 0.294, "by_temperature_w_per_m_k": {"100 K": 0.415, "150 K": 0.539, "200 K": 0.621, "250 K": 0.677, "300 K": 0.715, "400 K": 0.762, "500 K": 0.787, "600 K": 0.802}, "notes_on_the_results": {"cautions": ["In cells 1 and 6, some interpolated modes away from Γ are imaginary, and are left out."]}}, "minimum_thermal_conductivity": {"method": "Cahill and Pohl's formula, for comparison, with the speeds of sound from Voigt's averages of VASP's r²SCAN+rVV10 elastic constants. For those a learned potential proposed how the ions follow a strain.", "known_error": "For about 75 oxides and nitrides, the value at 300 K was a median 1.0 times the measured one, and 0.7 to 1.6 for eight in ten. Such cells' Young's moduli average about a fifth under the measured ones, so the speeds are probably a tenth low.", "longitudinal_and_transverse_speeds_km_per_s": [4.86, 2.44], "at_300_k_w_per_m_k": 0.88, "at_high_temperature_w_per_m_k": 0.98}, "thermodynamics": {"method": "Our harmonic sums over the same r²SCAN+rVV10 modes of our DFT code, at constant volume.", "known_error": "They weren't checked against measurements. They leave out anharmonicity, expansion, the glass transition and the configurational entropy.", "heat_capacity_j_per_g_k": {"100 K": 0.175, "150 K": 0.253, "200 K": 0.313, "250 K": 0.358, "300 K": 0.391, "400 K": 0.433, "500 K": 0.458, "600 K": 0.472}, "vibrational_entropy_at_300_k_j_per_k_and_mole_of_atoms": 21.2, "zero_point_energy_mev_per_atom": 66.2}, "vibrations": {"method": "Our sums over the same harmonic r²SCAN+rVV10 modes and Allen–Feldman diffusivities of our DFT code, with the cells pooled. A participation ratio is 1 where all atoms share a mode's energy equally.", "known_error": "They weren't checked against measurements. In four cells of various glasses, VASP's wavenumbers agreed within about 5 cm⁻¹ (root mean square). So small a cell describes the lowest band poorly, and overstates a localised mode's participation ratio.", "columns": ["per cent of the modes", "their mean diffusivity in mm²/s", "per cent of the conductivity at 300 K", "their mean participation ratio at Γ", "per cent of the infrared intensity at Γ, by the Born charges of every cell"], "by_wavenumber_per_cm": {"0 to 50": [2.0, 0.827, 7.3, 0.18, 0.2], "50 to 100": [9.1, 0.456, 18.2, 0.27, 1.2], "100 to 150": [11.1, 0.4, 19.1, 0.32, 2.3], "150 to 200": [9.7, 0.351, 14.2, 0.38, 4.4], "200 to 250": [8.9, 0.266, 9.5, 0.39, 5.5], "250 to 300": [7.6, 0.206, 6.0, 0.34, 6.4], "300 to 350": [6.6, 0.203, 4.9, 0.31, 7.7], "350 to 400": [5.8, 0.208, 4.1, 0.27, 10.1], "400 to 450": [5.8, 0.222, 4.1, 0.26, 11.9], "450 to 500": [6.2, 0.232, 4.2, 0.25, 11.5], "500 to 550": [5.6, 0.214, 3.2, 0.23, 8.7], "550 to 600": [4.8, 0.176, 2.1, 0.17, 5.7], "600 to 650": [3.5, 0.12, 0.9, 0.12, 4.3], "650 to 700": [3.3, 0.099, 0.6, 0.1, 5.0], "700 to 750": [3.7, 0.113, 0.7, 0.11, 6.0], "750 to 800": [3.1, 0.082, 0.4, 0.07, 4.4], "800 to 850": [2.5, 0.061, 0.2, 0.06, 3.2], "850 to 900": [0.8, 0.031, 0.0, 0.03, 1.2], "900 to 950": [0.1, 0.026, 0.0, 0.01, 0.2]}}, "dielectric_response": {"method": "Perturbation theory in r²SCAN+rVV10 by our DFT code, on a shifted 2×2×2 mesh, with the ions' part from the harmonic modes at Γ. One soft mode can dominate that part in a cell, so these are medians over every cell.", "known_error": "These weren't themselves checked against measurements. In 356 oxide cells both constants were a median 2% above those of a method in VASP, whose static constant erred by about 25% against measured oxides. That one was 1.6 to 1.8 times too high for five of nine films with much La or Zr, and only 0.4 to 0.6 of the four highest measured constants, those of Nb₂O₅, SrTa₂O₆, LaLuO₃ and a bismuth borate.", "electronic_dielectric_constant": 4.09, "static_dielectric_constant": 15.3, "mean_born_charges_e": {"Ge": 3.45, "In": 3.31, "O": -2.04}}, "run_times": ["r²SCAN+rVV10 relaxation, perturbation theory with a field and Allen–Feldman sums in our DFT code, 6 runs (98 to 103 atoms): 587 to 801 s each on 16 vCPUs (AMD EPYC)."]}